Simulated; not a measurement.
{"formula": "NbVW4", "space_group": "P4/mmm", "property": "orbital make-up of the electronic states", "method": {"name": "r²SCAN, with Löwdin's projections of the states", "program": "our DFT code", "known_error": "In our tests on 61 crystals, our DFT code and VASP agreed within 0.05 eV on a centre and 1 point on a share nine times in ten, but another choice of orbitals often changes a share by 10 to 60% of itself, and typically moves a centre by 0.1 eV, or by 0.3 for an early metal's d and 0.7 for a metal's p."}, "notes": ["Our DFT code projects the states on free atoms' orbitals, made orthogonal by Löwdin's method, and our own script averages over energy, so counts and shares are approximate.", "A shell's centre is the mean energy of the middle 80% of its filled states, over all its element's atoms, and its marks are the means around their 10% and 90% points. Its count includes its share of the bonds, so a formally empty shell has one too.", "Energies are from the Fermi level, and states are counted down to −17 eV. A shell may have gaps between its marks, so its centre is a mean and needn't be a level. Weight in a distant band can pull a mark far out, and the centre too.", "Densities of states are of both spins, and are converged to about 5%, except beside narrow peaks and in dips. Those at the Fermi level are averaged over about 0.1 eV, so beside a steep edge they take in its tail.", "The rest of the states lies in shells that aren't named, such as most elements' outer s, or in no orbital, as between the atoms. Most metals' empty p shells aren't projected on, so their neighbours' counts and shares take in part of that weight.", "These states are calculated without spin–orbit coupling, which would split W 5d."], "structure": {"cell": {"a": 3.154, "c": 9.474}, "sites": [["Nb", "1a", 0, 0, 0], ["V", "1d", 0.5, 0.5, 0.5], ["W", "2g", 0, 0, 0.3392], ["W", "2h", 0.5, 0.5, 0.1748]], "relaxed_in": "r²SCAN", "starting_structure": "a calculated one from the Alexandria database"}, "values": {"filled_shells": {"Nb 4d": {"electrons_per_atom": 4.3, "centre_eV": -2.38, "lower_mark_eV": -4.6, "upper_mark_eV": -0.7}, "V 3d": {"electrons_per_atom": 3.9, "centre_eV": -1.68, "lower_mark_eV": -3.9, "upper_mark_eV": -0.5}, "W 5d": {"electrons_per_atom": 5.0, "centre_eV": -2.47, "lower_mark_eV": -4.5, "upper_mark_eV": -0.8}}, "states_at_the_fermi_level_per_eV_per_atom": 0.37, "mean_states_per_eV_per_atom_in_ranges_from_the_fermi_level": {"−1.5 to 0 eV": 1.14, "−0.3 to 0 eV": 0.51, "0 to 0.3 eV": 0.34, "0 to 1.5 eV": 0.48}, "shares_at_the_fermi_level_percent": {"W 5d": 43, "V 3d": 19, "Nb 4d": 13, "the rest": 24}, "states_at_the_fermi_level_per_eV_per_atom_of_its_element": {"Nb 4d": 0.3, "V 3d": 0.42, "W 5d": 0.24}}, "ground_state": {"method": "r²SCAN", "program": "our DFT code", "energy_above_hull_meV_per_atom": 14, "magnetic_order": "none"}, "notes_on_the_results": {"notes": ["Within 1.5 eV of the Fermi level the density of states, per eV and atom and averaged over about 0.1 eV, is highest (1.60) at −1.05 eV. It stays above half of that from −2.88 to −0.38 eV, which reaches beyond those 1.5 eV. Within 1.5 eV of the Fermi level it is lowest (0.33) at +0.15 eV."]}, "run_times": {"this_property": ["Our DFT code, r²SCAN single point with density of states (6 atoms, 484 k-points, 3,087-point k-mesh for the density of states): 29 s on 4 vCPUs (AMD EPYC)."]}}